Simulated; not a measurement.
{"formula": "Ti2TaZn6", "space_group": "P6/mmm", "property": "magnetic ground state among collinear orders", "method": {"name": "r²SCAN", "program": "dft", "known_error": "On metals with no moment on V to Ni or in an f shell in our tests, it told rightly whether a magnet has a net moment or is an antiferromagnet in 4 of 7, gave moments to 7 of 18 that have no magnetic order, and made weak magnets' moments several times too large. Its competing phases and elements may have used any of our builds. Put on one zero, their energies agreed within 0.13 meV per atom in nine of ten, but about one magnetic run in fifty ended in another state."}, "notes": ["The moments are spins alone, and a site's is that within a sphere whose radius is about 0.4 of its atom's shortest bond.", "The values with spin–orbit coupling rest on a further run, with no atom moved and the spins started along c. All the others leave it out."], "caution": "Some of these results are doubtful; see the notes after them.", "structure": {"cell": {"a": 7.299, "c": 2.919}, "sites": [["Ti", "2c", "1/3", "2/3", 0], ["Ta", "1a", 0, 0, 0], ["Zn", "6k", 0.3339, 0, 0.5]], "relaxed_in": "r²SCAN", "starting_structure": "a calculated one from the Alexandria database"}, "values": {"magnetic_order": "antiferromagnetic", "kind_of_order_is_decided_in_this_method": false, "net_moment_μB_per_formula_unit": 0.0, "site_moments_μB": {"Ti": [0.46, -0.46], "Ta": [0.04, -0.04]}, "with_spin_orbit": {"sizes_of_spin_moments_μB": {"Ti": 0.44}}, "without_it_on_the_same_k_points": {"sizes_of_spin_moments_μB": {"Ti": 0.43}}, "list_of_orders": [{"order": "the ground state's order (spins opposed in 2/3 of the Ti–Ti pairs at 4.21 Å)", "energy_meV_per_magnetic_atom": -1.6}, {"order": "parallel spins", "energy_meV_per_magnetic_atom": 0}, {"order": "spins opposed in all of the Ti–Ti pairs at 4.21 Å", "energy_meV_per_magnetic_atom": 2.1}, {"order": "spins opposed in 1/3 of the Ti–Ti pairs at 4.21 Å", "energy_meV_per_magnetic_atom": 6.8}]}, "ground_state": {"method": "r²SCAN", "program": "dft", "energy_above_hull_meV_per_atom": 87}, "notes_on_the_results": {"notes": ["By their coarse meshes of k-points, the list's energies can be several meV off.", "The magnetic order is undecided, since the lowest states are too close to rank with confidence. One of them has a net moment of 1.1 μB per formula unit, and the values are for another. Spins are parallel out to 2.92 Å, and opposed in 2/3 of the Ti–Ti pairs at 4.21 Å and in 2/3 at 5.13 Å. The spins form alternating (110) layers, 3.6 Å apart. DFT often gives a metal weak moments that the real one lacks, so this one's may not be real.", "This is the lowest state found from ten collinear starts. The list's distances and energies, per Ti, are from rougher runs with fewer k-points, on the structure relaxed from parallel spins. With the full k-points, and relaxed only where that promised a gain, this state lies 1.6 meV per Ti below parallel spins. Relaxing this order promised next to no gain, so its structure is the one to which the parallel start relaxed. The list leaves out the state without moments, which lies at +11.6."]}}